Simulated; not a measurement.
{"property": "segregation of a dopant, solute or vacancy to a planar fault", "host": "Ag", "host_structure": "fcc", "fault": "coherent twin boundary on (1 1 1)", "guest": "Ru on a site of Ag", "series": ["Guests on sites of Ag at the coherent twin boundary on (1 1 1) in fcc Ag"], "definition": "A segregation energy is that of the cell with the guest at a site, less that with it at the reference, 7.1 Å from the fault's middle. A negative one means that the fault binds the guest.", "method": "r²SCAN, with plane waves and PAW, in a fixed periodic cell of 168 sites, in which the faults lie 17 Å apart and the guest 10.1 Å from its images. The learned potential PET-MAD, which knows no charge, relaxed 12 starts, with the guest or its neighbours pushed off each site. r²SCAN relaxed every atom, from each ideal site, keeping each start's symmetry. The plane waves faded out smoothly about a cutoff of 450 eV, with Gaussian smearing of 0.2 eV, and energies are taken to zero width. It was relaxed on 4×4×1 k-points, and its energy is on 6×6×2. The DFT code's search for lower electronic states ran on each final structure, on the coarser mesh, and included magnetic ones. PBEsol and RPBE repeated the main sites as single points on r²SCAN's structures, at 360 and 360 eV. The structures were scaled by 0.988 for PBEsol and 1.026 for RPBE, which brings the pure host to that functional's own volume. There is no spin–orbit coupling, and no vibration or temperature. Neighbours are listed out to 3.54 Å, or to 1.22 times the nearest one's distance if that is more.", "known_errors": "No segregation energy has been checked directly. The changes that they imply in an intrinsic fault's energy missed their check against four measured alloys of Cu and Ag, with 5 to 10% of solute: all fell, as measured, but the median error was 75% (8 mJ/m²), and the three of Cu fell too far. Wider or longer cells, or denser k-meshes, moved the energies of ten substitutional solutes in nonmagnetic elemental metals by 0.005 eV (5%) on average, and at most by 0.02. Larger cells weren't tried in compounds. A search with three times the starts and no symmetry changed one of 13 cases drawn at random, none of them an interstitial, by over 0.01 eV. That was Ni in TiN, by 0.06, which can leave its site in several directions. A metal's expansion is an estimate, corrected by the finer mesh's stress and a guessed stiffness, and can differ by 0.05 Å from its relaxed structure's.", "doubts": ["Some of these results are doubtful; see the notes after them."], "segregation_energy_on_the_site_nearest_the_fault's_middle_eV": {"r2SCAN": 0.101, "PBEsol": 0.053, "RPBE": 0.032}, "agreement": "The methods agree on the sign. They span 0.069, or 111% of their mean size.", "lowest_site_near_the_fault": {"height_ang": -2.37, "segregation_energy_eV": {"r2SCAN": 0.013, "PBEsol": 0.03, "RPBE": 0.016}}, "sites": [{"height_ang": 0.0, "segregation_energy_eV": {"r2SCAN": 0.101, "PBEsol": 0.053, "RPBE": 0.032}, "r2SCAN": {"without_the_guest": {"stacking": "hexagonal", "neighbours_ang": "12 Ag at 2.905", "bader_charge_e": 0.0}, "neighbours_ang": "6 Ag at 2.872, 6 Ag at 2.879", "move_off_the_site_ang": 0.0, "bader_charge_e": 0.0, "moment_muB": 1.45, "segregation_on_the_coarser_mesh_eV": 0.086}}, {"height_ang": -2.37, "segregation_energy_eV": {"r2SCAN": 0.013, "PBEsol": 0.03, "RPBE": 0.016}, "r2SCAN": {"without_the_guest": {"stacking": "cubic", "neighbours_ang": "12 Ag at 2.904", "bader_charge_e": 0.0}, "neighbours_ang": "9 Ag at 2.878, 3 Ag at 2.882", "move_off_the_site_ang": 0.0, "bader_charge_e": 0.04, "moment_muB": 1.64, "segregation_on_the_coarser_mesh_eV": 0.009}}, {"height_ang": -4.75, "segregation_energy_eV": {"r2SCAN": 0.002}, "r2SCAN": {"without_the_guest": {"stacking": "cubic", "neighbours_ang": "12 Ag at 2.903", "bader_charge_e": 0.0}, "neighbours_ang": "12 Ag at 2.878", "move_off_the_site_ang": 0.0, "bader_charge_e": 0.04, "moment_muB": 1.62, "segregation_on_the_coarser_mesh_eV": 0.001}}, {"height_ang": -7.12, "role": "the reference", "stands_at_eV": 0.0, "r2SCAN": {"without_the_guest": {"stacking": "cubic", "neighbours_ang": "12 Ag at 2.903", "bader_charge_e": 0.0}, "neighbours_ang": "12 Ag at 2.878", "move_off_the_site_ang": 0.0, "bader_charge_e": 0.04, "moment_muB": 1.62}}], "change_in_the_fault's_energy_for_each_percent_of_those_sites_mJ_per_m2": {"about": "It's an estimate for dilute guests spread at random, with no segregation. One part sums the energies on the 3 atomic planes of Ag nearest the fault, and is uncertain by about 0.3, from the reference alone. The other is from the clean fault's energies in the DFT code under biaxial strains of ±2%, as each per cent changes the lattice by −0.056%, taken as alike along all axes.", "r2SCAN": 2.8, "its_parts": {"from_the_sites": 2.8, "from_the_lattice": -0.1}}, "relaxation_volume_at_the_reference_from_the_cell's_pressure_r2SCAN_ang3": -2.9, "clean_fault_r2SCAN": {"energy_mJ_per_m2": 9.2, "expansion_along_the_normal_ang": 0.01, "volume_for_each_site_ang3": 17.31}, "perfect_crystal_r2SCAN": {"space_group": "Fm-3m (225)", "unstrained_cell_to_which_the_indices_refer": {"a_ang": 4.105, "b_ang": 4.105, "c_ang": 4.105, "alpha": 90.0, "beta": 90.0, "gamma": 90.0}, "bulk_modulus_at_fixed_shape_and_sites_GPa": 103}, "structures_r2SCAN": {"about": "The atoms are those nearest the guest, in Å from it, with z along the fault's normal.", "cell_ang": [[8.708, -5.028, 0.0], [0.0, 10.055, 0.0], [0.0, 0.0, 33.204]], "at_a_height_of_0.0_ang": ["Ru 0.000 0.000 0.000", "Ag 1.437 2.486 0.000", "Ag 2.872 0.001 0.000", "Ag -1.435 -2.488 0.000", "Ag 1.435 -2.488 0.000", "Ag -2.872 0.001 0.000", "Ag -1.437 2.486 0.000", "Ag 1.436 0.829 -2.354", "Ag 1.436 0.829 2.354", "Ag 0.000 -1.658 -2.354", "Ag 0.000 -1.658 2.354", "Ag -1.436 0.829 -2.354", "Ag -1.436 0.829 2.354", "Ag -2.907 -1.679 -2.372", "Ag -2.907 -1.679 2.372", "Ag 2.907 -1.679 -2.372", "Ag 2.907 -1.679 2.372", "Ag 0.000 3.357 -2.372", "Ag 0.000 3.357 2.372", "Ag -4.349 -2.511 0.000", "Ag 0.000 5.022 0.000", "Ag 4.349 -2.511 0.000", "Ag 2.899 3.350 -2.367", "Ag 2.899 3.350 2.367", "Ag 4.350 0.835 -2.367", "Ag 4.350 0.835 2.367", "Ag -1.452 -4.185 -2.367", "Ag -1.452 -4.185 2.367", "Ag 1.452 -4.185 -2.367", "Ag 1.452 -4.185 2.367"], "at_the_reference": ["Ru 0.000 0.000 0.000", "Ag 1.439 0.831 -2.347", "Ag -1.439 -0.831 2.348", "Ag 1.439 -0.831 2.348", "Ag 0.000 -1.662 -2.347", "Ag 0.000 1.662 2.348", "Ag -1.439 0.831 -2.347", "Ag 1.440 2.494 0.000", "Ag 2.880 0.000 0.000", "Ag -1.440 -2.494 0.000", "Ag 1.440 -2.494 0.000", "Ag -2.880 0.000 0.000", "Ag -1.440 2.494 0.000", "Ag 2.908 1.679 2.368", "Ag -2.908 -1.679 -2.368", "Ag 0.000 -3.358 2.368", "Ag 2.908 -1.679 -2.368", "Ag -2.908 1.679 2.368", "Ag 0.000 3.358 -2.368", "Ag 1.453 0.839 4.731", "Ag -1.453 -0.839 -4.730", "Ag 0.000 -1.677 4.731", "Ag 1.453 -0.839 -4.730", "Ag -1.453 0.839 4.731", "Ag 0.000 1.677 -4.730", "Ag -4.352 -0.835 2.365", "Ag 2.899 3.351 -2.365", "Ag -2.899 -3.351 2.365", "Ag 4.352 0.835 -2.365", "Ag -1.453 -4.186 -2.365"]}, "notes_on_the_results": {"doubts": ["In PBEsol the largest moments at the main sites are 0, 0 and 0 μB, unlike r²SCAN's, so its energies are of another magnetic state."]}, "run_times": ["r²SCAN relaxation of the perfect crystal, in the DFT code (1 atoms): 11 s on 8 vCPUs (AMD EPYC).", "r²SCAN relaxation of a fault, with single points of it and of the perfect crystal, in the DFT code (14 atoms): 282 s on 16 vCPUs (AMD EPYC).", "a search of a guest's sites and forms on the learned potential PET-MAD (168 atoms): 76 s on 16 vCPUs (Intel Xeon).", "r²SCAN runs of the wide cell without a guest, in the DFT code, 2 runs (168 atoms): 149 to 309 s each on 16 vCPUs (AMD EPYC, AMD EPYC 9755).", "r²SCAN relaxation and single point of a guest at one site, in the DFT code, 4 runs (168 atoms): 4,508 to 6,656 s each on 16 vCPUs (AMD EPYC, Intel Xeon 6975P-C).", "PBEsol search for the perfect crystal's volume, in the DFT code (1 atoms): 5 s on 8 vCPUs (AMD EPYC).", "PBEsol single points on r²SCAN's structures, in the DFT code (168 atoms): 30 s on one H100.", "PBEsol single points on r²SCAN's structures, in the DFT code, 2 runs (168 atoms): 1,068 to 1,123 s each on 16 vCPUs (AMD EPYC 9755, Intel Xeon 6975P-C).", "RPBE search for the perfect crystal's volume, in the DFT code (1 atoms): 6 s on 8 vCPUs (AMD EPYC).", "RPBE single points on r²SCAN's structures, in the DFT code, 3 runs (168 atoms): 1,375 to 1,898 s each on 16 vCPUs (AMD EPYC 9755, Intel Xeon Platinum 8488C)."]}